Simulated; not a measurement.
{"series": "H between the atoms in InP, at each charge, as a scatterer of heat", "what_changes": "the charge", "about": "These values are gathered from the members' own records, and the series may have further members that aren't given here. A pair of members is compared in the methods that have both. The methods disagree on it if two put it in opposite orders, each by more than any stated margin, and it's otherwise too close to tell if one is within that margin. Signs are counted likewise. A percentage is null where the mean size is within the margin. Agreement between methods doesn't show that they're right.", "quantities": [{"quantity": "the thermal resistivity that 1e20 defects per cm³ add at 300 K, in m K/kW", "methods_and_checks": ["Each value is from VASP's force constants in that method, our T-matrix for one defect, and phono3py's Boltzmann equation, with our own sum over the three lowest branches. HSE06 and PBEsol take part of their force constants from r²SCAN, so the three aren't independent. Scattering by free carriers is left out, and for dopants that give them the measured added resistivity is typically four times r²SCAN's. For other impurities r²SCAN's is typically off by a factor of 1.6, either way. Both missed our pass mark of 1.5. Defects nearly always lower the conductivity, so the tally of signs says little here."], "members": [{"member": "a charge of +1", "note": "It's rough in every method, for a reason that its own record gives.", "r²SCAN": 30.5, "HSE06": 28.2, "PBEsol": 37.0}, {"member": "a charge of −1", "note": "It's rough in r²SCAN, for a reason that its own record gives.", "r²SCAN": 38.3}]}, {"quantity": "the fall in the conductivity, as a mean over directions, at 300 K with 1e20 defects per cm³, in per cent", "methods_and_checks": ["Each value is from VASP's force constants in that method, our T-matrix for one defect, and phono3py's Boltzmann equation, with our own sum over the three lowest branches. HSE06 and PBEsol take part of their force constants from r²SCAN, so the three aren't independent. Scattering by free carriers is left out, and for dopants that give them the measured added resistivity is typically four times r²SCAN's. For other impurities r²SCAN's is typically off by a factor of 1.6, either way. Both missed our pass mark of 1.5. Defects nearly always lower the conductivity, so the tally of signs says little here."], "members": [{"member": "a charge of +1", "note": "It's rough in every method, for a reason that its own record gives.", "r²SCAN": 65.9, "HSE06": 66.4, "PBEsol": 66.0}, {"member": "a charge of −1", "note": "It's rough in r²SCAN, for a reason that its own record gives.", "r²SCAN": 70.8}]}]}